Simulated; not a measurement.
{"formula": "La2NiSnO6", "space_group": "R-3", "property": "effective masses", "method": {"name": "r²SCAN+U without spin–orbit coupling or phonons, as the bare bands' conductivity masses, averaged over each edge's carriers at 300 K", "program": "The DFT code and BoltzTraP2 26.3.1", "known_error": "We have no test on magnets, whose masses depend strongly on the functional and the U."}, "notes": ["A carrier's mass is the harmonic mean over directions.", "The distance to the next band is the least at one k-point, among the states within 0.1 eV of the edge.", "The masses are averaged over magnetic domains.", "The moments are held in their order, which a real crystal may have lost at 300 K. Another order, even of nearly the same energy, can halve or double a heavy mass.", "These masses can depend strongly on the U, and with the same U two codes differed by a quarter in one of our tests. Real carriers in such a crystal may hop as small polarons, which are left out.", "The remaining notes are on the crystal's structure and ground state.", "In our tests on oxides of divalent Mn or Ni, the gap in r²SCAN with a U was mostly too narrow, by up to 1.8 eV.", "r²SCAN+U can choose the wrong magnetic order, or give one to a crystal that really has none."], "caution": "Some of these results are doubtful; see the notes after them.", "structure": {"cell": {"a": 5.72, "c": 13.615}, "sites": [["La", "6c", 0, 0, 0.249], ["Ni", "3a", 0, 0, 0], ["Sn", "3b", 0, 0, 0.5], ["O", "18f", 0.0032, 0.4174, 0.2503]], "relaxed_in": "r²SCAN+U (U = 2.4 eV on Ni)", "starting_structure": "a calculated one from the Alexandria database"}, "values": {"electron_mass_mₑ": 2.5, "electron_masses_by_direction_mₑ": {"in the ab plane": 2.5, "along c": 2.4}, "electron_density_of_states_mass_mₑ": 3.1, "effective_density_of_conduction_states_at_300_K_per_cm3": 1.4e+20, "distance_to_the_next_conduction_band_of_its_spin_eV": 0.32, "hole_mass_mₑ": 1.1, "hole_masses_by_direction_mₑ": {"in the ab plane": 1.2, "along c": 1.0}, "hole_density_of_states_mass_mₑ": 2.3, "effective_density_of_valence_states_at_300_K_per_cm3": 8.8e+19, "distance_to_the_next_valence_band_of_its_spin_eV": 0.23}, "ground_state": {"method": "r²SCAN+U", "program": "dft", "energy_above_hull_meV_per_atom": 20, "magnetic_order": "antiferromagnetic"}, "notes_on_the_results": {"notes": ["HSE06 puts a band edge in another valley, so the masses may differ from these.", "The magnetic cell is twice as large as the crystal's primitive cell. That folds the bands, so the next band can be the same one, brought from another wavevector.", "The remaining notes are on the crystal's structure and ground state.", "Another structure of this formula, one from Alexandria in space group P2_1/c, lies 16 meV per atom below the crystal.", "In rougher runs, whose k-points may differ, another magnetic order lies only 0.4 meV per Ni above the one that is given, and has a gap in r²SCAN+U that is about 0.4 eV wider."]}, "run_times": {"this_property": ["r²SCAN+U single point with band energies, 5 runs (20 atoms, 162 k-points, spin-polarised): from 37 s (bands at 101 k-points) to 96 s (bands at 320 k-points) on 16 vCPUs (AMD EPYC), summing to 6.0 min.", "BoltzTraP2, band interpolation and Boltzmann transport (20 atoms, 8 bands, 630 irreducible k-points): 9 s on 4 vCPUs (AMD EPYC).", "Together these used 97 vCPU-minutes."]}}